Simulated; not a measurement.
{"formula": "SrCu2S2", "space_group": "I4_1/amd", "property": "Bader charges", "method": {"name": "r²SCAN, with Bader's analysis of the density", "program": "our DFT code", "known_error": "In our tests on over 100 crystals, our DFT code's and VASP's mean charges of an element differed by 0.01 e in the median, and by about 0.3 e at most, in perchlorates, where our DFT code's match a calculation with all the electrons."}, "notes": ["A Bader charge is not an oxidation state: in a salt it's usually smaller, and in an alloy it also counts how the atoms share the space.", "Our own script averages the atoms' charges, and gives any maximum of the density on a bond between two like atoms of a non-metal or metalloid to those atoms.", "The remaining notes are on the crystal's structure and ground state.", "r²SCAN puts Cu's and Ag's filled d levels too high, so such a compound's gap is typically 0.6 to 1.1 eV too narrow, and can close."], "caution": "The crystal's structure or ground state is in some doubt; see the notes after the results.", "values": {"mean_charges_e": {"Sr": 1.55, "Cu": 0.37, "S": -1.14}, "mean_basin_volumes_Å3": {"Sr": 18.7, "Cu": 18.3, "S": 27.6}}, "structure": {"origin_choice": 2, "cell": {"a": 6.073, "c": 11.984}, "sites": [["Sr", "4a", 0, 0.75, 0.125], ["Cu", "8d", 0, 0, 0.5], ["S", "8e", 0, 0.25, 0.1238]], "relaxed_in": "r²SCAN", "starting_structure": "a calculated one, made by putting other elements into a structure from the Materials Project or the Crystallography Open Database and relaxing it with the learned potential PET-OMat"}, "ground_state": {"method": "r²SCAN", "program": "our DFT code", "energy_above_hull_meV_per_atom": 42, "magnetic_order": "none"}, "notes_on_the_results": {"notes": ["The remaining notes are on the crystal's structure and ground state.", "Another structure of this formula, one built by analogy in space group Pnma, lies 30 meV per atom below the crystal."]}, "run_times": {"this_property": ["Our DFT code, r²SCAN single point with Bader charges (10 atoms, 200 k-points): 12 s on 4 vCPUs (AMD EPYC)."]}}